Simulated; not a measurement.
{"property": "XPS core-level shifts at a defect", "host": "α-Al₂O₃", "formula": "Al2O3", "space_group": "R-3c", "defect": "a vacancy of O next to an interstitial H", "symbol": "v_O–H_i(-3)", "charge": -3, "series": ["Core-level shifts of the host's atoms around an interstitial guest next to a vacancy of O in α-Al₂O₃"], "method": "Every value is calculated by DFT, and not measured, in the plane-wave PAW program VASP 6.6.1. The cell has 190 sites, on a lattice from r²SCAN in our DFT code, with one mean-value k-point, a cutoff of 410 eV and the PAW files Al_GW, H and O. The start is the lowest state of this charge in an earlier search of many sites, shapes and spins, in r²SCAN and HSE06. Its relaxation is in the meta-GGA r²SCAN, as a closed shell. That state's bonds, charges and core levels are used to choose at most three atoms, within 5.5 Å of the defect. On that structure, r²SCAN, the screened hybrid HSE06 and the GGA PBEsol give each one's binding energy as the difference of two total energies (ΔSCF), without and with a whole core hole. Its electron leaves the cell, the valence electrons relax, and the atoms and the other core electrons are held. The hole has no spin, and there is no spin–orbit coupling. Such an energy holds a constant of the PAW file, so only its shift is given, from a reference in the same supercell. Our own code aligns each cell with the perfect one by its far atoms' core levels, and takes out the potential of a charged defect's images, as Kumagai and Oba's point charges (Phys. Rev. B 89, 195205) in the crystal's calculated static permittivity. Bader charges are from critic2, with the smooth valence density summed in the whole density's basins, so they can differ from all-electron ones. The warm-ups start from neutral atoms' density, which in a charged cell draws a harmless warning from VASP's mixer (BRMIX).", "definitions": "A positive shift is to a higher binding energy. It's that between two peaks of one sample, with one Fermi level, in the limit of few defects. A defect that moves the Fermi level also moves all the peaks together, which isn't counted. A charged defect's own potential is counted, with no screening by free carriers or by a nearby defect of the other sign. The initial-state part is from the Kohn–Sham core level in the ground state, and the screening part is the rest, which is negative where the electrons screen the hole better than at the reference. The final state is the one that an SCF with a closed shell reached, and there are no satellites, widths or intensities. Few atoms lie beside a dilute defect, so a shift doesn't show that its peak could be seen. A small v is a vacancy.", "lab_check": "This method missed its lab check, whose mark was a mean miss of 25%. On 36 shifts of a host's atom with one or two known bonds changed, r²SCAN's mean miss was 0.63 eV, or 56% of the measured shifts' mean size (59% in HSE06 and 52% in PBEsol). Of the 34 that were measured at 0.3 eV or more, it gave 33 the right sign and 1 almost no shift, but it gave the smaller shift of Si–H in silicon the wrong sign. All are lines of O, C, Si, Ge or As, so no metal's line was checked, and none was measured at a lone defect in a bulk crystal. They are of the same bond at a surface, at an interface or in a film, where its strain, screening and charge differ. Our shift was too large in 13 of the 14 where our defect was charged (mostly O–H), and too small in 15 of the 22 where it was neutral. On 6 shifts between two forms of a guest, mostly in heavily doped or implanted samples, r²SCAN's mean miss was 2.55 eV (89%), with every sign right. Most of that miss is from two shifts in SiO₂ between forms of opposite charge, which it made about 2.5 times too large.", "known_error": "In our tests in r²SCAN, a cell about twice as large moved 35 shifts at 16 charged defects by a mean 0.02 eV (1.5% of their mean size) and at most 0.08, and 12 shifts at 6 neutral ones by a mean 0.04 eV (6%) and at most 0.15, at a deep defect in silicon. A cutoff of 600 eV with harder PAW files for the light elements moved 20 shifts by a mean 0.01 eV (0.7%). Like atoms' core levels in the perfect cells differ by up to 0.04 eV, and mostly by under 0.01, so a shift of under 0.1 eV means little. Searching 61 defects again, with three times the random moves, found a lower state at 7 of their 183 stable charges (4%).", "notes": ["In r²SCAN 1.78 electrons lie in Bader basins with no nucleus, in the vacancy or in bonds, and no atom's charge counts them.", "H has no core level.", "In our tests on a few gas molecules, the frozen core of this PAW file for Al put two Al 2p shifts a mean 0.15 eV (12%) off all-electron ΔSCF's in PySCF."], "lines": [{"line": "Al 2p", "atom": "Al2", "which": "the Al whose bonds the defect changes most, or one of several such, which is on or near a site of its own, 1.1 Å from the nearest part of the defect", "neighbours_in_r²SCAN": "1 H at 1.66 Å, 3 O at 2.00 to 2.59 Å and 4 Al at 2.50 to 2.59 Å", "Bader_charge_in_r²SCAN_e": 1.93, "against": "the line of Al in the perfect crystal", "shift_eV": {"r²SCAN": -4.1, "HSE06": -3.98, "PBEsol": -3.77}, "agreement_between_methods": "The three methods agree on the sign. They span 0.33 eV, or 8% of their mean size.", "parts_in_r²SCAN_eV": {"initial_state": -3.18, "screening": -0.92}, "alignment_and_images_included_in_r²SCAN_eV": -0.97, "reference_sites_in_r²SCAN": [{"neighbours": "6 O at 1.86 to 1.97 Å", "Bader_charge_e": 2.51}]}, {"line": "O 1s", "atom": "O17", "which": "the O whose bonds the defect changes most, or one of several such, which is on or near a site of its own, 2.9 Å from the nearest part of the defect", "neighbours_in_r²SCAN": "3 Al at 1.75 to 1.84 Å", "Bader_charge_in_r²SCAN_e": -1.67, "against": "the line of O in the perfect crystal", "shift_eV": {"r²SCAN": -2.42, "HSE06": -2.43, "PBEsol": -2.35}, "agreement_between_methods": "The three methods agree on the sign. They span 0.08 eV, or 3% of their mean size.", "parts_in_r²SCAN_eV": {"initial_state": -2.21, "screening": -0.21}, "alignment_and_images_included_in_r²SCAN_eV": -0.93, "reference_sites_in_r²SCAN": [{"neighbours": "4 Al at 1.86 to 1.97 Å", "Bader_charge_e": -1.67}]}], "structure_in_r²SCAN": {"shape": "One H lies between the sites, with 2 Al at 1.59 to 1.66 Å. A 4-fold site of O is empty, 1.11 Å from the H. Of the host's other atoms, these have drawn together: Al–Al from 3.22 to 2.59 Å, Al–Al from 3.50 to 2.56 Å and Al–Al from 3.85 to 2.55 Å. Of the host's other atoms, these have drawn apart: O–Al from 1.97 to 3.02 Å, O–Al from 1.97 to 2.59 Å, O–Al from 1.97 to 2.59 Å, O–Al from 1.97 to 2.68 Å and Al–O from 1.97 to 2.57 Å.", "largest_force_eV_per_Å": 0.02, "triplet_above_the_closed_shell_at_this_structure_and_k_point_eV": 1.59, "nearest_and_most_shifted_atoms": {"columns": "atom, x, y and z (Å from the defect's middle), Bader charge (e), and initial-state shift (eV; Al 2p and O 1s) from its own site in the perfect crystal, or for one of the defect's own atoms from its reference", "rows": ["H1 -0.359 -0.352 -0.229 -0.89 –", "Al2 -0.251 1.266 0.139 +1.93 -3.18", "Al3 -0.692 -1.085 1.139 +2.43 -1.60", "Al4 1.785 0.415 1.437 +2.39 -1.47", "Al5 1.752 0.487 -1.141 +2.25 -2.24", "O6 -2.403 -0.999 0.305 -1.69 -1.39", "O7 -1.347 0.425 -2.053 -1.66 -1.84", "O8 0.159 -2.577 0.254 -1.68 -1.02", "O9 1.111 -1.156 -1.965 -1.69 -1.10", "O10 2.565 -0.928 0.244 -1.70 -1.16", "O11 0.844 -1.036 2.379 -1.70 -0.98", "Al12 -0.550 -1.008 -2.778 +2.50 -1.11", "O13 -2.224 1.541 0.249 -1.69 -1.02", "Al14 -2.871 0.363 -1.102 +2.51 -0.99", "O15 2.757 1.741 0.298 -1.70 -1.75", "Al16 -0.438 1.490 2.676 +2.35 -1.32", "O17 1.015 1.763 -2.168 -1.67 -2.21", "O18 -1.315 3.056 -2.051 -1.65 -1.96", "O19 0.205 3.063 4.627 -1.66 -1.58"]}, "primitive_cell_Å": ["-4.7596 0.0000 0.0000", "2.3798 -4.1219 0.0000", "-2.3798 1.3740 4.3321"], "supercell_matrix": [[-2, -3, -1], [0, 2, -1], [3, 0, -1]], "nearest_image_Å": 12.7}, "run_times": ["r²SCAN relaxation in VASP, with core levels and a triplet's single point (190 atoms): 399 s on 16 vCPUs (AMD EPYC).", "r²SCAN relaxation of the perfect cell in VASP, with core levels and Bader charges (190 atoms): 284 s on 16 vCPUs (AMD EPYC).", "r²SCAN single point in VASP, and its Bader charges in critic2, 2 runs (190 atoms): 226 to 245 s each on 16 vCPUs (AMD EPYC).", "r²SCAN single points without a core hole and with each, in VASP, from a semilocal warm-up, 3 runs (190 atoms): 305 to 477 s each on 16 vCPUs (AMD EPYC).", "HSE06 single point without a core hole, in VASP, from a semilocal warm-up, 2 runs (190 atoms): 766 to 979 s each on 16 vCPUs (AMD EPYC).", "HSE06 single point with a core hole, in VASP, from a semilocal warm-up, 4 runs (190 atoms): 1,090 to 1,301 s each on 16 vCPUs (AMD EPYC, Intel Xeon).", "PBEsol single points without a core hole and with each, in VASP, from a semilocal warm-up, 3 runs (190 atoms): 177 to 309 s each on 16 vCPUs (AMD EPYC).", "PBEsol single point without a core hole, in VASP, from a semilocal warm-up (190 atoms): 63 s on 16 vCPUs (Intel Xeon)."]}